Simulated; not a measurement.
{"formula": "LiSc3Pa3S8", "space_group": "R-3m", "property": "plasma frequency and Fermi velocity", "method": {"name": "r²SCAN", "program": "The DFT code and BoltzTraP2 26.3.1", "known_error": "In our tests on 28 metals, its plasma frequencies missed the measured ones by 13% in the median and were mostly too high, most of all in the magnets Fe and FeSn, at 1.7 and 2.6 times the measured."}, "notes": ["BoltzTraP2 interpolated the bands from 11726 irreducible k-points. The sums over the Fermi surface are at 300 K, without spin–orbit coupling. The plasma frequency is Drude's, unscreened. All electrons are taken to have one mean free path λ, which isn't calculated. Correlations that make electrons heavier are left out.", "In reality an actinide's 5f bands are much changed by spin–orbit coupling and by correlation, which are left out, so these figures are only a rough guide wherever those bands reach the Fermi level.", "These are the figures of the magnetic order that is given, and can change much with that order.", "The remaining notes are on the crystal's structure and ground state.", "Few compounds of Pa have been made, so a missing competing phase is likelier than usual.", "A partly filled 5f shell has several states in r²SCAN, and a calculation can end in one that is up to 0.1 eV per atom above the lowest, with another gap and another ranking of the magnetic orders. In our tests, r²SCAN's volumes for metals with moments on uranium, plutonium or americium ran from 6% too small to 15% too large.", "The ground state's moments on protactinium are the spins alone, without the orbital moments that spin–orbit coupling brings. The real moments on protactinium, and their order, may be quite different, and in many such metals they vanish.", "DFT can miss strong correlation in the 5f bands of protactinium, so the real states at the Fermi level may be quite different.", "r²SCAN can give a metal moments that are too large, or that the real one lacks, and can choose the wrong order."], "structure": {"cell": {"a": 7.476, "c": 19.052}, "sites": [["Li", "3a", 0, 0, 0], ["Sc", "9e", 0.5, 0, 0], ["Pa", "9d", 0.5, 0, 0.5], ["S", "6c", 0, 0, 0.2578], ["S", "18h", 0.1644, 0.8356, 0.5889]], "relaxed_in": "r²SCAN", "starting_structure": "a calculated one from the Alexandria database"}, "values": {"plasma_frequency_eV": 2.91, "rms_fermi_velocity_1e5_m_per_s": 5.14, "resistivity_times_mean_free_path_1e-16_ohm_m2": 32.1, "lowest_plasma_frequency_eV": 2.67, "highest_plasma_frequency_eV": 3.03, "resistivity_times_mean_free_path_along_best_axis_1e-16_ohm_m2": 30.6, "resistivity_times_mean_free_path_along_worst_axis_1e-16_ohm_m2": 35.4, "spin_polarisation_of_current_percent": -30}, "ground_state": {"method": "r²SCAN", "program": "dft", "energy_above_hull_meV_per_atom": 34, "magnetic_order": "ferromagnetic"}, "notes_on_the_results": {"notes": ["The plasma frequency is 3.03 eV in the ab plane and 2.67 along c, with a root mean square of 2.91.", "The resistivity times λ is 30.6 × 10⁻¹⁶ Ω m² in the ab plane and 35.4 along c, with a harmonic mean of 32.1.", "The mean plasma frequency is 1.72 eV for the majority spin and 2.35 eV for the minority spin, which add in squares. In these sums the two spins have 0.13 and 0.12 states per eV and atom, with root-mean-square velocities of 4.19 and 6.01 × 10⁵ m/s. With one relaxation time, the current's spin polarisation is 30%, in favour of the minority spin."]}, "run_times": {"this_property": ["r²SCAN single point with band energies, 40 runs (15 atoms, 400 k-points, spin-polarised): from 21 s (bands at 40 k-points) to 2.6 min (bands at 320 k-points) on 16 vCPUs, summing to 58 min.", "BoltzTraP2, band interpolation and Boltzmann transport, 5 runs (15 atoms): from 7 s (16 bands, 40 irreducible k-points) to 26 s (17 bands, 1,469 irreducible k-points) on 4 vCPUs (AMD EPYC), summing to 58 s.", "BoltzTraP2, band interpolation and Boltzmann transport, 2 runs (15 atoms, 17 bands): 78 s (4,237 irreducible k-points) and 8.6 min (11,726 irreducible k-points) on 32 vCPUs.", "Together these used 21 vCPU-hours."]}}